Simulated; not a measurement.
{"formula": "NaTlTiO3", "space_group": "C2/c", "property": "Bader charges", "method": {"name": "r²SCAN, with Bader's analysis of the density", "program": "our DFT code", "known_error": "In our tests on over 100 crystals, our DFT code's and VASP's mean charges of an element differed by 0.01 e in the median, and by about 0.3 e at most, in perchlorates, where our DFT code's match a calculation with all the electrons."}, "notes": ["Sites are numbered by element in the order of the structure's list, and are given only where an element's atoms differ by 0.05 e or more.", "A Bader charge is not an oxidation state: in a salt it's usually smaller, and in an alloy it also counts how the atoms share the space.", "Our own script averages the atoms' charges, and gives any maximum of the density on a bond between two like atoms of a non-metal or metalloid to those atoms.", "The values leave out spin–orbit coupling.", "The remaining notes are on the crystal's structure and ground state.", "In a wide-gap oxide of Ti, V, Nb, Ta, Mo or W, the gap in r²SCAN is typically 0 to 15% below the measured edge of absorption, by our tests.", "With spin–orbit coupling a gap in r²SCAN is usually too narrow, so it needn't be nearer the real one than the gap without."], "structure": {"cell": {"a": 5.847, "b": 11.033, "c": 5.493, "beta": 92.78}, "sites": [["Na", "4e", 0, 0.0759, 0.25], ["Tl", "4e", 0, 0.7609, 0.25], ["Ti", "4e", 0, 0.4481, 0.25], ["O", "4e", 0, 0.287, 0.25], ["O", "8f", 0.2139, 0.4906, 0.9979]], "relaxed_in": "r²SCAN", "starting_structure": "a calculated one, made by putting other elements into a structure from the Materials Project or the Crystallography Open Database and relaxing it with the learned potential PET-OMat"}, "values": {"mean_charges_e": {"Na": 0.87, "Tl": 0.72, "Ti": 2.23, "O": -1.27}, "charges_of_unlike_sites_e": {"O1": -1.21, "O2": -1.3}, "mean_basin_volumes_Å3": {"Na": 7.9, "Tl": 27.5, "Ti": 7.5, "O": 15.2}}, "ground_state": {"method": "r²SCAN", "program": "our DFT code", "energy_above_hull_meV_per_atom": 19, "magnetic_order": "none"}, "run_times": {"this_property": ["Our DFT code, r²SCAN single point with Bader charges (12 atoms, 240 k-points): 24 s on 4 vCPUs (Intel Xeon)."]}}